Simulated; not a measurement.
{"formula": "TlAgSe2", "space_group": "Cm", "property": "relaxed structure and ground state", "method": {"name": "LAK", "program": "VASP 6.6.1", "in_general": "The crystal is relaxed with density functional theory in VASP, a plane-wave PAW code, using LAK, a meta-GGA functional, with spin. DFT starts from a learned potential's guess (PET-MAD or PET-OMat) where that lies near the starting structure, and from the starting structure too where the guess goes far. A few collinear magnetic orders are tried wherever a moment survives, and the relaxation keeps the starting symmetry unless such an order lowers it. All this is at 0 K, for perfectly ordered crystals, without zero-point energy, spin–orbit coupling, a Hubbard U or long-range dispersion forces. VASP gives the energies, forces and stresses, and our own optimiser moves the atoms and the cell, with the stress corrected for the finite cutoff."}, "caution": "Some of these results are doubtful; see the notes after them.", "structure": {"cell": {"a": 10.961, "b": 18.797, "c": 7.865, "beta": 109.39}, "sites": [["Tl", "2a", 0, 0, 0], ["Tl", "2a", 0.2759, 0, 0.4239], ["Tl", "4b", 0.0174, 0.3124, 0.0575], ["Tl", "4b", 0.2087, 0.3262, 0.6914], ["Ag", "2a", 0.5912, 0, 0.8686], ["Ag", "2a", 0.8461, 0, 0.4595], ["Ag", "4b", 0.1992, 0.133, 0.7298], ["Ag", "4b", 0.3902, 0.2787, 0.3902], ["Se", "4b", 0.1579, 0.2182, 0.4469], ["Se", "4b", 0.2515, 0.4349, 0.1495], ["Se", "4b", 0.2625, 0.2547, 0.0205], ["Se", "4b", 0.3037, 0.063, 0.0359], ["Se", "4b", 0.4254, 0.3885, 0.6624], ["Se", "4b", 0.4847, 0.108, 0.6696]], "relaxed_in": "LAK", "starting_structure": "a measured one from the Crystallography Open Database", "before_relaxation": {"space_group": "P-31m", "cell": {"a": 9.7, "c": 8.25}, "sites": [["Tl", "2e", 0, 0, 0.242], ["Tl", "4h", "1/3", "2/3", 0.242], ["Ag", "6k", 0.35, 0, 0.242], ["Se", "6i", 0.142, 0.858, 0], ["Se", "6j", 0.142, 0.858, 0.5]]}}, "values": {"volume_Å3_per_atom": 31.85, "density_g_per_cm3": 6.13, "formation_energy_eV_per_atom": -0.143, "band_gap_eV": 0.0, "magnetic_order": "none"}, "measured": ["The calculation began from the structure of COD 1509541 (Kristallografiya 10 199 1965)."], "notes_on_the_results": {"notes": ["Relaxed TlAgSe₂: space group Cm, 24 atoms in the primitive cell, 31.85 Å³ per atom, 6.13 g/cm³", "The crystal began in space group P-31m with 24 atoms in the primitive cell, and lost some of that symmetry.", "Neighbours: Tl1 has 6 Se (2 at 3.27, 2 at 3.46 and 2 at 3.53 Å) and 1 Tl at 3.68 Å. Tl2 has 4 Se (2 at 3.19 and 2 at 3.38 Å), 1 Tl at 3.68 Å and 2 Ag at 3.75 Å. Tl3 has 6 Se at 2.99 to 3.43 Å and 2 Ag at 3.73 and 3.76 Å. Tl4 has 4 Se at 2.70 to 2.80 Å [TlSe₄ tetrahedron, angles 101 to 127°]. Ag1 and Ag2 have 4 Se at 2.59 to 2.62 Å [AgSe₄, flat, with angles of 56 to 156°]. Ag3 has 5 Se at 2.65 to 3.35 Å and 3 Tl (1 at 3.65, 1 at 3.73 and 1 at 3.75 Å). Ag4 has 4 Se at 2.81 to 2.96 Å and 2 Tl at 3.67 and 3.76 Å [AgSe₄, with angles of 86 to 153°]. Se1 and Se5 have 3 Ag at 2.60 to 2.96 Å and 2 Tl (1 at 2.72 to 2.73 and 1 at 3.27 to 3.43 Å). Se2 has 1 Se at 2.45 Å, 2 Ag at 2.61 and 2.62 Å and 2 Tl at 3.34 and 3.53 Å. Se3 has 3 Tl (1 at 2.80, 1 at 2.99 and 1 at 3.00 Å) and 2 Ag at 2.81 and 3.14 Å. Se4 has 1 Se at 2.37 Å, 1 Ag at 2.65 Å (Se–Se–Ag 120°) and 3 Tl (1 at 3.28, 1 at 3.38 and 1 at 3.46 Å). Se6 has 2 Ag at 2.59 and 3.35 Å and 3 Tl (1 at 2.70, 1 at 3.19 and 1 at 3.31 Å). The shortest Ag–Ag distance is 3.92 Å.", "Formation energy: −0.143 eV per atom, from hcp Tl (space group P6_3/mmc), fcc Ag (space group Fm-3m) and trigonal Se (space group P3_121).", "Magnetism: no moments. This structure was reached by a start whose moments died as it relaxed, and no other start with spin was tried on it.", "This is the lowest state found from 12 collinear starts. On the structure relaxed from parallel spins, rougher runs with fewer k-points give the states these energies in meV per magnetic atom, by the share of Se–Se pairs that are opposed: 2/7 at 4.20 Å (0.2 μB on only 5/6 of the Se), −2.4; parallel (0.2 μB on only half of the Se), 0; another order, +2.4; no moments, +4.8. With each relaxed and with the full k-points, this state lies 464 meV per magnetic atom below parallel spins. Parallel spins relaxed to another structure, so that difference includes the change of structure. The atoms that count as magnetic here are 5/6 of the Se.", "Band gap (LAK): none, so it is a metal. The density of states at the Fermi level, averaged over about 0.1 eV, is 0.20 per eV per atom."], "on_the_method": {"caveats": ["The starting structure dates from 1965 and is probably wrong: it has flat rings of six Se, and most of its Tl has no bond to Se."]}}, "run_times": {"this_calculation": ["The learned potential PET-MAD, first guess at the structure, which DFT may not use (24 atoms): 13 s on 4 vCPUs (AMD EPYC).", "VASP, LAK single point, 5 runs (24 atoms, light settings): from 11 min (45 k-points) to 19 min (12 k-points, spin-polarised) on 4 vCPUs (AMD EPYC), summing to 74 min.", "VASP, LAK single point, 12 runs (spin-polarised, light settings): from 8.7 min (24 atoms, 45 k-points) to 62 min (24 atoms, 36 k-points) on 16 vCPUs, summing to 4.9 h.", "VASP, LAK single point, 2 runs (48 atoms, 32 k-points, spin-polarised, light settings): 1.7 to 2.7 h each on 32 vCPUs.", "The learned potential PET-OMat, finite-difference Hessian to precondition DFT's relaxation, 16 runs (24 atoms): 7 to 18 s each on 4 vCPUs, summing to 3.2 min.", "VASP, LAK relaxation, 8 runs (24 atoms): from 9.8 min (12 k-points, 5 steps) to 94 min (36 k-points, 10 steps) on 16 vCPUs, summing to 5.7 h.", "VASP, LAK relaxation, 6 runs (24 atoms): from 28 min (80 k-points, spin-polarised, 3 steps) to 3.2 h (24 k-points, spin-polarised, 20 steps) on 32 vCPUs, summing to 9.6 h.", "VASP, LAK relaxation, unconverged, 2 runs (24 atoms, spin-polarised, 26 steps): 4.7 h (24 k-points) and 4.9 h (36 k-points) on 32 vCPUs (AMD EPYC).", "VASP, LAK single point with band energies (24 atoms, 75 k-points, bands at 78 k-points): 38 min on 32 vCPUs (AMD EPYC).", "Together these used 952 vCPU-hours."]}}